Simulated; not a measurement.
{"formula": "Mg2IrAg2", "space_group": "I4/mmm", "property": "relaxed structure and formation energy", "method": {"name": "r²SCAN", "program": "our DFT code", "known_error": "On alloys and other crystals with few anions or none in our tests, it missed measured formation enthalpies by 0.05 eV per atom and volumes by 1.5% on average. Its competing phases and elements may have used any of our builds. Put on one zero, their energies agreed within 0.13 meV per atom in nine of ten, but about one magnetic run in fifty ended in another state."}, "notes": ["A learned potential took the relaxation's first steps, and DFT finished it. No distortion of lower symmetry was looked for, except any that an order of spins or orbitals brings, so the crystal may be unstable against one.", "The values with spin–orbit coupling rest on a further run, with no atom moved. All the others leave it out. In our tests on six compounds, our DFT code and VASP differed by 0.01 eV per atom on average in the coupling's effect on the formation energy.", "The hull is built from a list of measured and predicted phases of these elements, in the same method. Most of those were relaxed by a learned potential and then loosely by DFT, which in a few left the potential's cell as it was.", "In our tests the cohesive energies of 22 transition metals missed by 0.4 eV per atom on average, and a compound carries its elements' errors in proportion.", "The states at the Fermi level are averaged over about 0.1 eV.", "The formation energy is relative to hcp Mg, fcc Ir and fcc Ag.", "Our list of phases has no other structure of this formula, so none was compared."], "structure": {"cell": {"a": 3.17, "c": 16.371}, "sites": [["Mg", "4e", 0, 0, 0.4112], ["Ir", "2a", 0, 0, 0], ["Ag", "4e", 0, 0, 0.1954]], "relaxed_in": "r²SCAN", "before_relaxation": {"source": "a guess, made by putting other elements into another crystal's structure, and relaxing or resizing it with learned potentials", "space_group": "I4/mmm", "cell": {"a": 3.186, "c": 16.109}, "sites": [["Mg", "4e", 0, 0, 0.4102], ["Ir", "2a", 0, 0, 0], ["Ag", "4e", 0, 0, 0.1958]]}}, "values": {"formation_energy_eV_per_atom": -0.252, "energy_above_hull_meV_per_atom": 4, "cohesive_energy_eV_per_atom": 3.51, "band_gap_eV": 0.0, "states_at_fermi_level_per_eV_per_atom": 0.28, "unenhanced_sommerfeld_coefficient_mJ_per_K2_per_mol_of_atoms": 0.65, "density_g_per_cm3": 9.22, "volume_Å3_per_atom": 16.45, "magnetic_order": "none", "formation_energy_with_spin_orbit_eV_per_atom": -0.241, "band_gap_with_spin_orbit_eV": 0.0, "states_at_fermi_level_with_spin_orbit_per_eV_per_atom": 0.28, "dimensions_of_bonding": 3, "is_polar": false, "nearest_neighbours_Å": {"Mg–Ir": 2.67, "Mg–Ag": 2.84}, "neighbours": {"Mg": "4 Ir at 2.67 Å, 4 Ag at 2.84 Å and 5 Mg (1 at 2.91 and 4 at 3.17 Å)", "Ir": "8 Mg at 2.67 Å, 4 Ir at 3.17 Å and 2 Ag at 3.20 Å", "Ag": "4 Mg at 2.84 Å, 8 Ag (4 at 2.87 and 4 at 3.17 Å) and 1 Ir at 3.20 Å"}, "lowest_mixture_of_other_formulas": [{"formula": "Mg2IrAg", "space_group": "P4/mmm", "share_of_atoms": 0.4, "formation_energy_eV_per_atom": -0.308, "structure_is_from": "OQMD"}, {"formula": "MgAg3", "space_group": "Cmcm", "share_of_atoms": 0.4, "formation_energy_eV_per_atom": -0.13, "structure_is_by_analogy": true}, {"formula": "MgIr", "space_group": "Cmce", "share_of_atoms": 0.2, "formation_energy_eV_per_atom": -0.401, "structure_is_from": "the Materials Project"}], "energy_above_that_mixture_meV_per_atom": 4}, "notes_on_the_results": {"notes": ["The relaxed crystal is itself among the listed phases, one built by analogy with a form of Mg₂PdAg₂.", "No lower state came from starting with parallel or opposed spins."]}, "run_times": {"relaxation_and_ground_state": ["The learned potential PET-MAD, first guess at the structure, which DFT may not use (5 atoms): 10 s on 4 vCPUs (AMD EPYC).", "Our DFT code, r²SCAN single point, 9 runs: from 7 s (5 atoms, 100 k-points, spin-polarised) to 27 s (10 atoms, 256 k-points, spin-polarised, light settings) on 4 vCPUs (AMD EPYC), summing to 1.8 min.", "Our DFT code, r²SCAN single point (10 atoms, 288 k-points, spin-polarised, light settings): 10 s on 16 vCPUs (AMD EPYC).", "Our DFT code, r²SCAN relaxation, 2 runs (5 atoms, 5 steps): 8 s (512 k-points) and 19 s (1,024 k-points) on 4 vCPUs (AMD EPYC).", "Our DFT code, r²SCAN single point with band energies (5 atoms, 576 k-points, bands at 255 k-points): 12 s on 4 vCPUs (AMD EPYC).", "Our DFT code, r²SCAN single point with density of states (5 atoms, 243 k-points, 1,944-point k-mesh for the density of states): 10 s on 4 vCPUs (AMD EPYC).", "Our DFT code, r²SCAN+SOC single point with density of states (5 atoms, 243 k-points, 1,944-point k-mesh for the density of states): 10 s on 16 vCPUs (AMD EPYC).", "Together these used 16 vCPU-minutes."]}}